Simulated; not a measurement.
{"formula": "Ce4Pu3O12", "space_group": "P-1", "property": "relaxed structure and formation energy", "method": {"name": "r²SCAN+U (U = 1 eV on Ce)", "program": "dft", "known_error": "On oxides and halides of Ce and uranium in our tests, it missed measured formation enthalpies by 0.04 eV per atom on average."}, "notes": ["A learned potential took the relaxation's first steps, and DFT finished it. No distortion of lower symmetry was looked for, except any that an order of spins or orbitals brings, so the crystal may be unstable against one.", "The values with spin–orbit coupling rest on a further run, with no atom moved and the spins started along c. All the others leave it out.", "The hull is built from a list of measured and predicted phases of these elements, in the same method. Most of those were relaxed by a learned potential and then loosely by DFT, which in a few left the potential's cell as it was.", "The energies of the metals with a U, and of O₂, F₂ and Cl₂, each have a shift that is fitted to measured formation enthalpies.", "The density takes Pu's mass number as 244.", "A label such as Ce1 counts that element's sites, in the structure's order.", "Our list of phases has no other structure of this formula, so none was compared.", "A partly filled 5f shell has several states in r²SCAN, and a calculation can end in one that is up to 0.1 eV per atom above the lowest, with another gap and another ranking of the magnetic orders.", "The moments on plutonium are the spins alone, without the orbital moment, which opposes the spin and is usually as large or larger. The real moments on plutonium, and their order, may be quite different, or they may vanish.", "Plutonium has no stable isotope, so this crystal is radioactive.", "The electrons with a U may settle in several states, and this is the lowest that a search found in this cell. The moment on Ce is the spin alone, without the orbital moment, which opposes the spin and is usually larger.", "The formation energy isn't corrected for spin–orbit coupling.", "r²SCAN+U can choose the wrong magnetic order, or give one to a crystal that really has none."], "caution": "Some of these results are doubtful; see the notes after them.", "structure": {"cell": {"a": 6.745, "b": 6.761, "c": 6.752, "alpha": 99.22, "beta": 99.17, "gamma": 99.68}, "sites": [["Ce", "2i", 0.1391, 0.3009, 0.6014], ["Ce", "2i", 0.2986, 0.6036, 0.1384], ["Pu", "1a", 0, 0, 0], ["Pu", "2i", 0.3982, 0.8624, 0.699], ["O", "2i", 0.0645, 0.3161, 0.9339], ["O", "2i", 0.0682, 0.9305, 0.6868], ["O", "2i", 0.1831, 0.5938, 0.4426], ["O", "2i", 0.3228, 0.9398, 0.0695], ["O", "2i", 0.419, 0.5743, 0.8197], ["O", "2i", 0.4364, 0.1691, 0.5822]], "relaxed_in": "r²SCAN+U (U = 1 eV on Ce)", "before_relaxation": {"source": "a guess, made by putting other elements into another crystal's structure, and relaxing or resizing it with learned potentials", "space_group": "P-1", "cell": {"a": 6.725, "b": 6.73, "c": 6.734, "alpha": 99.43, "beta": 99.46, "gamma": 99.59}, "sites": [["Ce", "2i", 0.1376, 0.2979, 0.6007], ["Ce", "2i", 0.2992, 0.6032, 0.1376], ["Pu", "1a", 0, 0, 0], ["Pu", "2i", 0.4004, 0.8622, 0.7009], ["O", "2i", 0.0655, 0.3178, 0.9327], ["O", "2i", 0.0688, 0.9334, 0.6829], ["O", "2i", 0.1796, 0.5872, 0.4365], ["O", "2i", 0.3215, 0.9343, 0.0652], ["O", "2i", 0.417, 0.569, 0.8213], ["O", "2i", 0.4354, 0.1725, 0.5838]]}}, "values": {"formation_energy_eV_per_atom": -3.748, "energy_above_hull_meV_per_atom": 0, "band_gap_eV": 0.0, "states_at_fermi_level_per_eV_per_atom": 1.05, "unenhanced_sommerfeld_coefficient_mJ_per_K2_per_mol_of_atoms": 2.46, "density_g_per_cm3": 8.38, "volume_Å3_per_atom": 15.48, "magnetic_order": "ferromagnetic", "kind_of_order_is_decided_in_this_method": false, "net_moment_μB_per_formula_unit": 16.0, "band_gap_with_spin_orbit_eV": 0.0, "states_at_fermi_level_with_spin_orbit_per_eV_per_atom": 0.98, "dimensions_of_bonding": 3, "is_polar": false, "nearest_neighbours_Å": {"Pu–O": 2.23, "Ce–O": 2.32}, "neighbours": {"Ce1 and Ce2": "7 O at 2.32 to 2.64 Å", "Pu1": "6 O (2 at 2.23, 2 at 2.24 and 2 at 2.27 Å) [PuO₆ octahedron, angles 79 to 101°]", "Pu2": "7 O at 2.25 to 2.62 Å", "O1 and O5": "1 Pu at 2.24 to 2.25 Å and 3 Ce at 2.36 to 2.58 Å", "O2 and O6": "2 Pu at 2.23 to 2.35 Å and 2 Ce at 2.34 to 2.64 Å", "O3": "3 Ce (1 at 2.32, 1 at 2.39 and 1 at 2.40 Å) and 1 Pu at 2.39 Å", "O4": "3 Pu (1 at 2.27, 1 at 2.31 and 1 at 2.62 Å) and 1 Ce at 2.38 Å"}, "shortest_distances_of_other_pairs_Å": {"Ce–Pu": 3.74, "Ce–Ce": 3.76, "Pu–Pu": 3.77}, "lowest_mixture_of_other_formulas": [{"formula": "Ce6PuO12", "space_group": "R-3", "share_of_atoms": 0.4, "formation_energy_eV_per_atom": -3.801, "structure_is_from": "Alexandria"}, {"formula": "Pu13O24", "space_group": "P1", "share_of_atoms": 0.39, "formation_energy_eV_per_atom": -3.663, "structure_is_by_analogy": true}, {"formula": "Ce2O3", "space_group": "Ia-3", "share_of_atoms": 0.21, "formation_energy_eV_per_atom": -3.795, "structure_is_from": "the Materials Project"}], "energy_above_that_mixture_meV_per_atom": -2}, "notes_on_the_results": {"notes": ["The states at the Fermi level are averaged over about 0.1 eV. Its bands overlap so little that this average may be what gives it most of them, so they and the Sommerfeld coefficient are only rough.", "Through its 7 O, each Ce shares edges with 5 Ce and 4 Pu, and corners with 1 Ce and 2 Pu. Through its 6 O, Pu1 shares edges with 4 Ce and 2 Pu, and corners with 4 Ce and 2 Pu (Pu–O–Pu 128°). Through its 7 O, Pu2 shares edges with 6 Ce and 3 Pu, and corners with 2 Ce and 1 Pu.", "The formation energy is relative to Ce's fitted energy, distorted δ-Pu (not its usual form, antiferromagnetic in r²SCAN, unlike the real metal) and O₂'s fitted energy.", "The relaxed crystal is itself among the listed phases, one built by analogy with a form of Ho₄Zr₃O₁₂.", "The magnetic order is undecided, since the lowest states are too close to rank with confidence.", "Occupations of the f shells' natural orbitals, out of 1 for each spin, with U = 1 eV on Ce: Ce1, majority 0.78, 0.06, 0.03 × 2, 0.02 × 2, 0.01 and minority 0.05, 0.02 × 3, 0.01 × 3; Ce2, majority 0.77, 0.06, 0.04, 0.03, 0.02 × 2, 0.01 and minority 0.05, 0.02 × 4, 0.01 × 2.", "Any gap is under 0.05 eV, as the valence and conduction bands touch or nearly do. r²SCAN puts the filled 5f levels of plutonium too high and the empty ones too low, which can close a gap, and then makes its magnetic order unreliable. Such salts are usually insulators, so the real crystal may well have a gap."]}, "run_times": {"relaxation_and_ground_state": ["The learned potential PET-OMat, first guess at the structure, which DFT may not use (19 atoms): 9 s on 4 vCPUs (AMD EPYC).", "r²SCAN+U single point, 57 runs (spin-polarised): from 23 s (19 atoms, 3×3×3 k-mesh, light settings) to 7.1 min (19 atoms, 360 k-points) on 16 vCPUs, summing to 2.0 h.", "r²SCAN+U single point, 2 runs (spin-polarised): 78 min (38 atoms, 180 k-points) and 2.8 h (76 atoms, 90 k-points) on 32 vCPUs (Intel Xeon).", "r²SCAN+U search for the lowest filling of the orbitals, 2 runs (19 atoms, spin-polarised, light settings): 3.2 min (12 k-points) and 4.0 min (18 k-points) on 4 vCPUs.", "r²SCAN+U relaxation, 2 runs (19 atoms, spin-polarised): 9.5 min (168 k-points, 7 steps) and 11 min (150 k-points, 8 steps) on 16 vCPUs (AMD EPYC).", "r²SCAN+U single point, with its SCF unconverged, 2 runs (spin-polarised): 11 min (38 atoms, 180 k-points) and 36 min (76 atoms, 90 k-points) on 32 vCPUs (Intel Xeon).", "r²SCAN+U single point, out of memory (76 atoms, 90 k-points, spin-polarised): 6 s on 32 vCPUs (Intel Xeon).", "r²SCAN+U relaxation, with its SCF unconverged, 2 runs (76 atoms, 90 k-points, spin-polarised): 45 min to 1.7 h each on 32 vCPUs (Intel Xeon).", "r²SCAN+U relaxation, out of memory (76 atoms, 90 k-points, spin-polarised): 8 s on 32 vCPUs (Intel Xeon).", "r²SCAN+U single point with band energies, 4 runs (19 atoms, 360 k-points, spin-polarised): from 5.8 min (bands at 229 k-points) to 17 min (bands at 75 k-points) on 16 vCPUs, summing to 41 min.", "r²SCAN+U single point with density of states (19 atoms, 75 k-points, 600-point k-mesh for the density of states, spin-polarised): 4.9 min on 16 vCPUs (AMD EPYC).", "r²SCAN+U+SOC single point with density of states (19 atoms, 75 k-points, 600-point k-mesh for the density of states): 19 min on 16 vCPUs (AMD EPYC).", "Together these used 288 vCPU-hours."]}}